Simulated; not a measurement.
{"formula": "CoAl2Br8", "space_group": "C2/m", "property": "orbital make-up of the electronic states", "method": {"name": "r²SCAN+U+rVV10 (U = 2.3 eV on Co), with Löwdin's projections of the states", "program": "our DFT code", "known_error": "In our tests on eleven compounds of Cr to Ni, VASP's U, which acts on other orbitals than our DFT code's, gave the d states 1 to 9 points more of the valence edge, in one made the lowest empty state another band's, and moved the d states' centre up by up to 0.4 eV and the anion's p down by up to 0.6 in the five where those were compared, while another choice of orbitals often changes a share by 10 to 60% of itself."}, "notes": ["Our DFT code projects the states on free atoms' orbitals, made orthogonal by Löwdin's method, and our own script averages over energy, so counts and shares are approximate.", "A shell's centre is the mean energy of the middle 80% of its filled states, over all its element's atoms, and its marks are the means around their 10% and 90% points. Its count includes its share of the bonds, so a formally empty shell has one too.", "Energies are from the valence-band top, and states are counted down to −12 eV, or −17 for Al 3p and Br 4p. A shell may have gaps between its marks, so its centre is a mean and needn't be a level. Weight in a distant band can pull a mark far out, and the centre too.", "The U lowers the filled states of the shell that it acts on and raises the empty ones, so these figures depend on its size.", "The shares of the highest filled and the lowest empty state are means over any states that are degenerate with them. Those within 0.3 eV can differ, since a flatter band nearby can outweigh that state.", "The rest of the states lies in shells that aren't named, such as most elements' outer s, or in no orbital, as between the atoms. Most metals' empty p shells aren't projected on, so their neighbours' counts and shares take in part of that weight.", "These states are calculated without spin–orbit coupling, which would split Br 4p.", "The remaining notes are on the crystal's structure and ground state.", "In our tests on five chlorides and bromides, the gap in r²SCAN with a U was up to 1.5 eV too narrow.", "r²SCAN+U+rVV10 can choose the wrong magnetic order, or give one to a crystal that really has none."], "caution": "The crystal's structure or ground state is in some doubt; see the notes after the results.", "values": {"filled_shells": {"Co 3d": {"electrons_per_atom": 7.3, "centre_eV": -3.42, "lower_mark_eV": -5.0, "upper_mark_eV": -1.1}, "Al 3p": {"electrons_per_atom": 1.6, "centre_eV": null, "lower_mark_eV": null, "upper_mark_eV": -1.7}, "Br 4p": {"electrons_per_atom": 5.4, "centre_eV": -1.61, "lower_mark_eV": -3.8, "upper_mark_eV": -0.3}}, "shares_within_0.3_eV_of_the_valence_band_top_percent": {"Br 4p": 96, "Co 3d": 3, "Al 3p": 1, "the rest": 1}, "shares_within_0.3_eV_of_the_conduction_band_bottom_percent": {"Co 3d": 94, "Br 4p": 4, "the rest": 2}, "shares_of_the_highest_filled_state_percent": {"Br 4p": 95, "Co 3d": 4}, "shares_of_the_lowest_empty_state_percent": {"Co 3d": 95, "Br 4p": 3, "the rest": 2}}, "structure": {"cell": {"a": 13.209, "b": 8.002, "c": 6.227, "beta": 92.47}, "sites": [["Co", "2a", 0, 0, 0], ["Al", "4i", 0.1748, 0, 0.623], ["Br", "4i", 0.1699, 0, 0.2492], ["Br", "4i", 0.3402, 0, 0.7312], ["Br", "8j", 0.0837, 0.2228, 0.7628]], "relaxed_in": "r²SCAN+U+rVV10 (U = 2.3 eV on Co)", "starting_structure": "a calculated one from the Alexandria database"}, "ground_state": {"method": "r²SCAN+U+rVV10", "program": "our DFT code", "energy_above_hull_meV_per_atom": 8, "magnetic_order": "antiferromagnetic"}, "notes_on_the_results": {"notes": ["Part of Al 3p lies far down, among the s bands, which pull its lower mark down to −14.2 eV, and can pull its centre too, which comes out at −6.64 eV, so neither is given as a value.", "The remaining notes are on the crystal's structure and ground state.", "The crystal's relaxation moved far from the starting structure.", "The electrons with a U may settle in several states, and this is the lowest that a search found in this cell."]}, "run_times": {"this_property": ["Our DFT code, r²SCAN+U+rVV10 single point with density of states (22 atoms, 4×4×4 k-mesh, 9×9×9 k-mesh for the density of states, spin-polarised): 9.1 min on 16 vCPUs (Intel Xeon)."]}}